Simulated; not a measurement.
{"formula": "GdNiO3", "space_group": "R-3c", "property": "Mössbauer parameters", "of": {"nucleus": "155Gd"}, "method": {"name": "r²SCAN", "program": "dft", "known_error": "In our tests its isomer shifts missed 17 measured ones by 0.02 mm/s on average, of a range of 0.7."}, "notes": ["The parameters are for atoms at rest. Velocities are for the γ ray of 86.5 keV. They are calculated without the U, on the structure and in the magnetic order that r²SCAN+U gave. The coupling is eQVzz, for the ground level's tabulated quadrupole moment Q of +1270 mb (Stone, IAEA, INDC(NDS)-0833, 2021).", "The isomer shift is against a source in SmPd₃, from the density at the nucleus by a straight line that is fitted to the measured shifts of 17 sites. Thirteen of those sites are in closely related silicides, and none is in an oxide. In our tests on three metals, Vzz was 0.4 to 1.6 times the measured one.", "Spin–orbit coupling is left out, which can move the gradients at and beside Gd. In our tests it moved some heavy elements' by next to nothing, and Bi's in Bi₂Se₃ by over half.", "The gradients are those of the magnetic state, whose order, uneven filling of the orbitals or slight distortion can give a site a gradient or an asymmetry that the structure's symmetry forbids.", "The remaining notes are on the crystal's structure and ground state.", "r²SCAN+U can choose the wrong magnetic order, or give one to a crystal that really has none."], "caution": "The crystal's structure or ground state is in some doubt; see the notes after the results.", "structure": {"cell": {"a": 5.423, "c": 12.612}, "sites": [["Gd", "6a", 0, 0, 0.25], ["Ni", "6b", 0, 0, 0], ["O", "18e", 0.4193, 0, 0.25]], "relaxed_in": "r²SCAN+U (U = 2.4 eV on Ni)", "starting_structure": "a calculated one from the Open Quantum Materials Database"}, "values": {"sites": {"Gd": {"isomer_shift_mm_per_s": 0.58, "quadrupole_coupling_mm_per_s": 7.33, "Vzz_1e21_V_per_m2": 16.7, "asymmetry": 0, "Vzz_axis": "along c"}}}, "ground_state": {"method": "r²SCAN+U", "program": "dft", "energy_above_hull_meV_per_atom": 26, "magnetic_order": "ferromagnetic", "kind_of_order_is_decided_in_this_method": false}, "notes_on_the_results": {"notes": ["No hyperfine field is given, since in our tests at Eu and Gd its contact part was 3 to 8 times the whole measured field.", "The remaining notes are on the crystal's structure and ground state.", "The crystal lies 26 meV per atom above another structure of this formula, one from the Materials Project in space group Pnma.", "The magnetic order is undecided, since the lowest states are too close to rank with confidence.", "The Ni ions lie on a symmetry axis and, by a rough count from the net moment, may have their d level partly filled, and no run started from a Jahn–Teller distortion that alternates from ion to ion. So r²SCAN+U could have missed a gap that needs such a distortion, or an order of the orbitals or charges.", "The electrons with a U may settle in several states, and this is the lowest that a search found in this cell.", "The crystal comes out as a metal with its U, which suits insulators: a U favours moments, and an order of charges or orbitals that would open a gap can be missed."]}, "run_times": {"this_property": ["r²SCAN single point (10 atoms, 108 k-points, spin-polarised): 15 s on 4 vCPUs (AMD EPYC).", "r²SCAN single point (10 atoms, 1,024 k-points, spin-polarised): 26 s on 16 vCPUs (AMD EPYC).", "r²SCAN single point with electric field gradients, 2 runs (10 atoms, spin-polarised): 48 s (12×12×12 k-mesh) and 69 s (16×16×16 k-mesh) on 16 vCPUs (AMD EPYC).", "Together these used 39 vCPU-minutes."]}}